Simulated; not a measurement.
{"formula": "La2PdAg3Sn4", "space_group": "P-4m2", "property": "Bader charges", "method": {"name": "r²SCAN, with Bader's analysis of the density", "program": "our DFT code", "known_error": "In our tests on over 100 crystals, our DFT code's and VASP's mean charges of an element differed by 0.01 e in the median, and by about 0.3 e at most, in perchlorates, where our DFT code's match a calculation with all the electrons."}, "notes": ["Sites are numbered by element in the order of the structure's list, and are given only where an element's atoms differ by 0.05 e or more.", "A Bader charge is not an oxidation state: in a salt it's usually smaller, and in an alloy it also counts how the atoms share the space.", "Our own script averages the atoms' charges, and gives any maximum of the density on a bond between two like atoms of a non-metal or metalloid to those atoms.", "Electrons between the atoms, as in an electride, count as an atom's unless the density has a maximum there.", "The values leave out spin–orbit coupling."], "values": {"mean_charges_e": {"La": 1.57, "Pd": -0.82, "Ag": -0.61, "Sn": -0.12}, "charges_of_unlike_sites_e": {"Ag1": -0.49, "Ag2": -0.67}, "mean_basin_volumes_Å3": {"La": 24.9, "Pd": 22.7, "Ag": 22.7, "Sn": 25.4}}, "structure": {"cell": {"a": 4.628, "c": 11.306}, "sites": [["La", "2g", 0, 0.5, 0.2363], ["Pd", "1a", 0, 0, 0], ["Ag", "1b", 0.5, 0.5, 0], ["Ag", "2g", 0, 0.5, 0.6404], ["Sn", "1c", 0.5, 0.5, 0.5], ["Sn", "1d", 0, 0, 0.5], ["Sn", "2g", 0, 0.5, 0.8755]], "relaxed_in": "r²SCAN", "starting_structure": "a calculated one from the Alexandria database"}, "ground_state": {"method": "r²SCAN", "program": "our DFT code", "energy_above_hull_meV_per_atom": 60, "magnetic_order": "none"}, "run_times": {"this_property": ["Our DFT code, r²SCAN single point with Bader charges (10 atoms, 384 k-points): 63 s on 4 vCPUs (Intel Xeon)."]}}